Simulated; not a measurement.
{"material": "amorphous Sc₀.₇Ga₀.₃O₁.₅ on InGaAs₂", "family": "amorphous insulators on silicon, germanium and other cubic channels", "design": {"channel": "InGaAs2", "host": "Sc", "guest": "Ga", "share": 0.3, "nitrogen": 0}, "what": "one periodic stack of amorphous Sc₀.₇Ga₀.₃O₁.₅ and InGaAs₂(001), with two interfaces", "formula": "Ga42In24Sc42As40O102", "method": "A stack is periodic, with two abrupt interfaces on InGaAs₂(001), and has no native oxide, interlayer, hydrogen or fixed charge. Both of the channel's faces end in Ga and In. The insulator has just enough extra anions to take the electrons of the faces' cut bonds. The channel is an unstrained, ordered cell of eight atoms, and not a random alloy. The insulator was melted and quenched between the faces by the learned potential PET-MAD, with every mass set to 25 u, under restraints that keep the channel whole, its back bonds free of anions, the anions apart and the film unpolarised. Then r²SCAN relaxed it for up to about eight steps at one k-point, with the channel's inner planes held, and lined up the two sides by the potentials at their atoms. The insulator's edges are medians over 6 cells of the glass alone, which PET-MAD quenched and r²SCAN relaxed. They are from PBE0 with 1/ε∞ of exact exchange, in one snapshot of PET-MAD's zero-point and 300 K vibrations. The channel's edges are HSE06's at r²SCAN's lattice, with the valence edge raised as spin–orbit coupling raises r²SCAN's. The code is our DFT code, but for the channel's lattice and spin–orbit shift and the glass's ε∞, which are VASP's.", "check_against_measurements": {"summary": "This method failed its check, against internal photoemission from one group on 12 channels and photoemission from seven groups on silicon. Between channels, a change in the insulator's conduction edge over the channel's valence edge was 0.68 eV off (root mean square), where 0.5 was allowed and predicting no change gives 0.70. A change of insulator was 0.69 eV off for electrons, against 0.64, and 0.87 for holes, against 0.92. Without silica, both were about twice as far off as predicting no change. Against internal photoemission, the conduction edges of insulators other than silica lay 0.5 eV too low on silicon, on average, and 0.5 eV too high on germanium. Barriers for holes were 0.7 eV too high on average, and Al₂O₃'s and HfO₂'s on silicon 0.9 to 2.3 eV too high. Nine of the alloy channels weren't compared, SiGe among them. The channel's gap, which the barrier for electrons subtracts, is unchecked, as are the density, the permittivity and the bonds.", "properties": {}}, "caveats": ["The potential feels no long-range field, and it sets where the ions near the interface end up, and so the interface's dipole. Melting eight pairs again in r²SCAN moved their mean barriers by up to 0.7 eV, and the standard errors leave that out.", "A stack has a gap if r²SCAN gives it over 0.3 eV at its one k-point. The others are averaged in, and the mean is unsound if they are the majority.", "By our own rule, a cell is partly crystallised if its cations' strongest Bragg peak is over half a perfect crystal's. Glassy ones have 0.15 to 0.4 of it, and some lie between.", "The hybrid's gaps of these glasses can miss those of real films by about 2 eV either way. Silica's is 9.9 eV against a measured 8.9 (Afanas'ev and Stesmans, 2000)."], "this_stack": {"electron_barrier_ev": 2.497, "hole_barrier_ev": 2.69, "r2scan_gap_at_one_k_point_ev": 1.448}, "mean_of_all_stacks": {"electron_barrier_ev": 2.447, "hole_barrier_ev": 2.742, "percent_with_a_gap": 100.0}, "partly_crystallised": false, "strongest_bragg_peak_of_the_cations": 0.184, "mean_atom_of_the_channel_faces": {"bonds_to_insulator_anions": 2.062, "bonds_to_insulator_cations": 0.125, "bonds_along_the_face": 0.0, "share_with_under_four_bonds": 0.125}, "largest_force_left_ev_angstrom": 0.057, "quench_ps": 14.4, "structure_from_learned_potential": {"lattice_angstrom": [[11.782, 0.0, 0.0], [0.0, 11.782, 0.0], [0.0, 0.0, 32.128]], "sites_fractional": [["Ga", 0.9819, 0.0465, 0.4591], ["In", 0.2625, 0.2661, 0.4796], ["Ga", 0.0251, 0.4841, 0.4489], ["In", 0.2105, 0.7335, 0.4628], ["Ga", 0.5063, 0.0017, 0.4462], ["In", 0.7168, 0.2859, 0.483], ["Ga", 0.4773, 0.4935, 0.4538], ["In", 0.7903, 0.7828, 0.4504], ["As", 0.1347, 0.3482, 0.4118], ["As", 0.3773, 0.1374, 0.417], ["As", 0.1063, 0.8895, 0.4177], ["As", 0.3736, 0.6383, 0.4146], ["As", 0.6171, 0.3785, 0.4154], ["As", 0.8594, 0.1569, 0.4152], ["As", 0.6224, 0.8701, 0.4085], ["As", 0.9051, 0.6282, 0.4094], ["Ga", 0.9962, 0.2473, 0.3672], ["In", 0.2504, 0.0005, 0.3692], ["Ga", 0.0103, 0.7598, 0.3655], ["In", 0.2499, 0.4994, 0.3678], ["Ga", 0.502, 0.2497, 0.3681], ["In", 0.7584, 0.0117, 0.3663], ["Ga", 0.4952, 0.7459, 0.3655], ["In", 0.7543, 0.503, 0.3683], ["As", 0.1151, 0.125, 0.3209], ["As", 0.385, 0.375, 0.3209], ["As", 0.1151, 0.625, 0.3209], ["As", 0.385, 0.875, 0.3209], ["As", 0.6151, 0.125, 0.3209], ["As", 0.885, 0.375, 0.3209], ["As", 0.6151, 0.625, 0.3209], ["As", 0.885, 0.875, 0.3209], ["Ga", 0.0, 0.0, 0.275], ["In", 0.25, 0.25, 0.275], ["Ga", 0.0, 0.5, 0.275], ["In", 0.25, 0.75, 0.275], ["Ga", 0.5, 0.0, 0.275], ["In", 0.75, 0.25, 0.275], ["Ga", 0.5, 0.5, 0.275], ["In", 0.75, 0.75, 0.275], ["As", 0.1151, 0.375, 0.2292], ["As", 0.385, 0.125, 0.2292], ["As", 0.1151, 0.875, 0.2292], ["As", 0.385, 0.625, 0.2292], ["As", 0.6151, 0.375, 0.2292], ["As", 0.885, 0.125, 0.2292], ["As", 0.6151, 0.875, 0.2292], ["As", 0.885, 0.625, 0.2292], ["Ga", 0.0, 0.25, 0.1834], ["In", 0.25, 0.0, 0.1834], ["Ga", 0.0, 0.75, 0.1834], ["In", 0.25, 0.5, 0.1834], ["Ga", 0.5, 0.25, 0.1834], ["In", 0.75, 0.0, 0.1834], ["Ga", 0.5, 0.75, 0.1834], ["In", 0.75, 0.5, 0.1834], ["As", 0.1151, 0.125, 0.1375], ["As", 0.385, 0.375, 0.1375], ["As", 0.1151, 0.625, 0.1375], ["As", 0.385, 0.875, 0.1375], ["As", 0.6151, 0.125, 0.1375], ["As", 0.885, 0.375, 0.1375], ["As", 0.6151, 0.625, 0.1375], ["As", 0.885, 0.875, 0.1375], ["Ga", 0.0019, 0.9981, 0.0939], ["In", 0.2552, 0.2438, 0.0916], ["Ga", 0.0067, 0.4983, 0.0919], ["In", 0.2592, 0.7425, 0.0906], ["Ga", 0.5049, 0.9983, 0.0893], ["In", 0.7503, 0.2475, 0.0905], ["Ga", 0.5085, 0.5012, 0.0915], ["In", 0.7496, 0.7476, 0.0876], ["As", 0.1312, 0.3802, 0.0462], ["As", 0.3865, 0.1192, 0.044], ["As", 0.1262, 0.8839, 0.0494], ["As", 0.4053, 0.6276, 0.044], ["As", 0.6334, 0.3883, 0.0447], ["As", 0.8883, 0.1145, 0.047], ["As", 0.6265, 0.8823, 0.0366], ["As", 0.897, 0.6185, 0.0425], ["Ga", 0.017, 0.2396, 0.009], ["In", 0.256, 0.9906, 0.9954], ["Ga", 0.0107, 0.7642, 0.0059], ["In", 0.2943, 0.4771, 0.0013], ["Ga", 0.5071, 0.2591, 0.0073], ["In", 0.7977, 0.9808, 0.9896], ["Ga", 0.4924, 0.7728, 0.992], ["In", 0.8034, 0.463, 0.9939], ["O", 0.8323, 0.5903, 0.5703], ["O", 0.1481, 0.749, 0.6838], ["O", 0.6598, 0.2265, 0.7447], ["Sc", 0.9218, 0.61, 0.5209], ["O", 0.9393, 0.4387, 0.4952], ["Sc", 0.4726, 0.4278, 0.5415], ["O", 0.4993, 0.9767, 0.7661], ["Sc", 0.6479, 0.4077, 0.7574], ["O", 0.8595, 0.4151, 0.8585], ["Ga", 0.885, 0.4423, 0.8038], ["Sc", 0.3036, 0.6876, 0.6627], ["O", 0.8925, 0.1143, 0.7393], ["O", 0.7632, 0.88, 0.8609], ["Ga", 0.4967, 0.1458, 0.5306], ["O", 0.8781, 0.9287, 0.4791], ["Ga", 0.5667, 0.7771, 0.6477], ["O", 0.8948, 0.0834, 0.8311], ["O", 0.6739, 0.1518, 0.6439], ["O", 0.5458, 0.9094, 0.6181], ["O", 0.7726, 0.6698, 0.4982], ["O", 0.7381, 0.846, 0.5563], ["O", 0.6113, 0.1721, 0.9809], ["O", 0.1284, 0.5764, 0.4792], ["Sc", 0.2679, 0.1436, 0.6921], ["O", 0.0498, 0.445, 0.659], ["O", 0.802, 0.4822, 0.7587], ["O", 0.5639, 0.281, 0.5179], ["O", 0.0054, 0.98, 0.9033], ["O", 0.8903, 0.0266, 0.5703], ["Sc", 0.4773, 0.436, 0.8278], ["Sc", 0.055, 0.7471, 0.8188], ["O", 0.3624, 0.8544, 0.6697], ["O", 0.5232, 0.4937, 0.8891], ["Sc", 0.1752, 0.4105, 0.7001], ["O", 0.2703, 0.7412, 0.6033], ["Sc", 0.4706, 0.6748, 0.8798], ["Ga", 0.2637, 0.7135, 0.9445], ["O", 0.1205, 0.9028, 0.5936], ["O", 0.2334, 0.2791, 0.9139], ["O", 0.9037, 0.7867, 0.796], ["O", 0.6712, 0.7537, 0.7862], ["O", 0.9162, 0.284, 0.7914], ["Sc", 0.0128, 0.2736, 0.6402], ["Sc", 0.4855, 0.142, 0.7508], ["O", 0.4384, 0.2524, 0.8056], ["Sc", 0.0062, 0.0112, 0.619], ["O", 0.1121, 0.3659, 0.8251], ["O", 0.7358, 0.2945, 0.9084], ["O", 0.0103, 0.222, 0.8889], ["O", 0.5041, 0.7523, 0.5487], ["O", 0.3231, 0.7611, 0.8938], ["O", 0.3461, 0.8241, 0.9773], ["Sc", 0.9862, 0.2894, 0.5279], ["Sc", 0.2646, 0.2857, 0.7976], ["O", 0.5302, 0.4181, 0.6645], ["Sc", 0.3343, 0.5929, 0.777], ["Ga", 0.8757, 0.9063, 0.5352], ["O", 0.6446, 0.4055, 0.8196], ["Sc", 0.7207, 0.7112, 0.7282], ["Ga", 0.1621, 0.386, 0.8801], ["Sc", 0.6972, 0.4524, 0.8804], ["O", 0.6255, 0.0908, 0.8268], ["O", 0.4972, 0.2496, 0.8958], ["O", 0.0447, 0.1502, 0.4946], ["Sc", 0.9039, 0.3387, 0.9152], ["O", 0.1073, 0.243, 0.7063], ["O", 0.3039, 0.1539, 0.7539], ["O", 0.5533, 0.7591, 0.9384], ["O", 0.9097, 0.8418, 0.9693], ["Ga", 0.1078, 0.7473, 0.5771], ["O", 0.6525, 0.5655, 0.7074], ["Sc", 0.6201, 0.9173, 0.8046], ["Ga", 0.985, 0.769, 0.6771], ["O", 0.6921, 0.7007, 0.6257], ["Sc", 0.1373, 0.1339, 0.9207], ["Sc", 0.6293, 0.885, 0.9046], ["O", 0.2511, 0.434, 0.7622], ["O", 0.0341, 0.4496, 0.7418], ["O", 0.5579, 0.5408, 0.5001], ["Sc", 0.4764, 0.1366, 0.8508], ["Sc", 0.7619, 0.137, 0.7898], ["O", 0.5267, 0.0063, 0.502], ["Sc", 0.897, 0.4967, 0.7028], ["O", 0.9819, 0.5651, 0.8189], ["O", 0.0905, 0.9124, 0.8054], ["O", 0.0464, 0.4618, 0.9058], ["Ga", 0.3888, 0.3938, 0.6432], ["O", 0.5945, 0.0872, 0.572], ["Sc", 0.785, 0.175, 0.6899], ["Sc", 0.7725, 0.1444, 0.5879], ["O", 0.4298, 0.6069, 0.8257], ["O", 0.4475, 0.1119, 0.6914], ["O", 0.4761, 0.6499, 0.649], ["Sc", 0.6584, 0.5278, 0.6365], ["Sc", 0.371, 0.9291, 0.8958], ["O", 0.316, 0.4011, 0.8541], ["Ga", 0.1622, 0.8878, 0.711], ["Ga", 0.1894, 0.5067, 0.5296], ["Ga", 0.0123, 0.8348, 0.9229], ["O", 0.4101, 0.3548, 0.977], ["O", 0.2978, 0.5608, 0.9441], ["O", 0.7585, 0.0215, 0.925], ["O", 0.9135, 0.3236, 0.9782], ["Ga", 0.9759, 0.2539, 0.7374], ["O", 0.5338, 0.8277, 0.8578], ["O", 0.3858, 0.3427, 0.5894], ["O", 0.4852, 0.4712, 0.7609], ["O", 0.5978, 0.8122, 0.703], ["O", 0.758, 0.974, 0.7743], ["O", 0.2323, 0.7644, 0.5253], ["O", 0.8778, 0.3144, 0.6967], ["Ga", 0.8639, 0.9985, 0.8789], ["O", 0.0789, 0.5827, 0.561], ["O", 0.1759, 0.0037, 0.6705], ["O", 0.3409, 0.1696, 0.5293], ["O", 0.114, 0.1657, 0.6082], ["O", 0.386, 0.6861, 0.7291], ["O", 0.3421, 0.0225, 0.8451], ["O", 0.2742, 0.9112, 0.7488], ["O", 0.1788, 0.6422, 0.7939], ["Sc", 0.5823, 0.9074, 0.5567], ["O", 0.3537, 0.0776, 0.6117], ["Ga", 0.0073, 0.207, 0.8319], ["O", 0.1645, 0.3493, 0.5285], ["Sc", 0.8427, 0.7527, 0.6032], ["O", 0.1128, 0.7534, 0.9577], ["Sc", 0.2692, 0.2114, 0.5861], ["O", 0.5941, 0.5049, 0.5788], ["O", 0.9626, 0.777, 0.5464], ["Sc", 0.5226, 0.0749, 0.635], ["O", 0.2794, 0.2917, 0.662], ["O", 0.7646, 0.6224, 0.8621], ["Sc", 0.4839, 0.5498, 0.7031], ["O", 0.2535, 0.0073, 0.9307], ["O", 0.3776, 0.4025, 0.4834], ["O", 0.8173, 0.5021, 0.9309], ["O", 0.8117, 0.2344, 0.5333], ["O", 0.894, 0.1467, 0.6389], ["O", 0.9975, 0.6839, 0.624], ["O", 0.0003, 0.7339, 0.8796], ["Sc", 0.2694, 0.9287, 0.6235], ["Sc", 0.2289, 0.0117, 0.7975], ["O", 0.3339, 0.5492, 0.5469], ["O", 0.1428, 0.1556, 0.8107], ["O", 0.9103, 0.8774, 0.6413], ["Ga", 0.1095, 0.4977, 0.7898], ["Ga", 0.3546, 0.703, 0.5548], ["Sc", 0.6365, 0.1651, 0.9234], ["Sc", 0.6463, 0.6319, 0.5414], ["Sc", 0.961, 0.5129, 0.6088], ["Ga", 0.7807, 0.7427, 0.8278], ["O", 0.3092, 0.5111, 0.6741], ["O", 0.0076, 0.8867, 0.7214], ["O", 0.8808, 0.6757, 0.7048], ["O", 0.107, 0.14, 0.9797], ["Sc", 0.432, 0.8562, 0.726], ["O", 0.5212, 0.0176, 0.9053], ["Sc", 0.3928, 0.371, 0.9141], ["O", 0.9683, 0.3492, 0.5867], ["Sc", 0.928, 0.5724, 0.8835], ["Sc", 0.9339, 0.9481, 0.7724], ["O", 0.8209, 0.4914, 0.6463]]}, "structure_after_r2scan": {"lattice_angstrom": [[11.782, 0.0, 0.0], [0.0, 11.782, 0.0], [0.0, 0.0, 32.128]], "sites_fractional": [["Ga", 0.9626, 0.0475, 0.4606], ["In", 0.2434, 0.271, 0.4794], ["Ga", 0.0114, 0.4894, 0.4506], ["In", 0.2048, 0.7331, 0.4616], ["Ga", 0.4934, 1.0, 0.4462], ["In", 0.6895, 0.2985, 0.4876], ["Ga", 0.4628, 0.4922, 0.4541], ["In", 0.7772, 0.7822, 0.451], ["As", 0.1211, 0.3516, 0.4129], ["As", 0.3704, 0.1402, 0.4169], ["As", 0.0971, 0.8896, 0.4182], ["As", 0.367, 0.6379, 0.4136], ["As", 0.607, 0.3787, 0.4163], ["As", 0.8498, 0.1598, 0.4138], ["As", 0.6132, 0.871, 0.4085], ["As", 0.8968, 0.6317, 0.4098], ["Ga", 0.9917, 0.2427, 0.3671], ["In", 0.2464, 0.9977, 0.37], ["Ga", 0.0083, 0.7593, 0.3659], ["In", 0.2458, 0.4955, 0.3682], ["Ga", 0.4988, 0.2464, 0.368], ["In", 0.7555, 0.0087, 0.3667], ["Ga", 0.4916, 0.7433, 0.3653], ["In", 0.7506, 0.5001, 0.3691], ["As", 0.1151, 0.125, 0.3209], ["As", 0.385, 0.375, 0.3209], ["As", 0.1151, 0.625, 0.3209], ["As", 0.385, 0.875, 0.3209], ["As", 0.6151, 0.125, 0.3209], ["As", 0.885, 0.375, 0.3209], ["As", 0.6151, 0.625, 0.3209], ["As", 0.885, 0.875, 0.3209], ["Ga", 0.0, 0.0, 0.275], ["In", 0.25, 0.25, 0.275], ["Ga", 0.0, 0.5, 0.275], ["In", 0.25, 0.75, 0.275], ["Ga", 0.5, 0.0, 0.275], ["In", 0.75, 0.25, 0.275], ["Ga", 0.5, 0.5, 0.275], ["In", 0.75, 0.75, 0.275], ["As", 0.1151, 0.375, 0.2292], ["As", 0.385, 0.125, 0.2292], ["As", 0.1151, 0.875, 0.2292], ["As", 0.385, 0.625, 0.2292], ["As", 0.6151, 0.375, 0.2292], ["As", 0.885, 0.125, 0.2292], ["As", 0.6151, 0.875, 0.2292], ["As", 0.885, 0.625, 0.2292], ["Ga", 0.0, 0.25, 0.1834], ["In", 0.25, 0.0, 0.1834], ["Ga", 0.0, 0.75, 0.1834], ["In", 0.25, 0.5, 0.1834], ["Ga", 0.5, 0.25, 0.1834], ["In", 0.75, 0.0, 0.1834], ["Ga", 0.5, 0.75, 0.1834], ["In", 0.75, 0.5, 0.1834], ["As", 0.1151, 0.125, 0.1375], ["As", 0.385, 0.375, 0.1375], ["As", 0.1151, 0.625, 0.1375], ["As", 0.385, 0.875, 0.1375], ["As", 0.6151, 0.125, 0.1375], ["As", 0.885, 0.375, 0.1375], ["As", 0.6151, 0.625, 0.1375], ["As", 0.885, 0.875, 0.1375], ["Ga", 0.9982, 0.0004, 0.0937], ["In", 0.2513, 0.2464, 0.0916], ["Ga", 0.004, 0.4994, 0.0919], ["In", 0.2556, 0.7451, 0.0907], ["Ga", 0.5018, 0.9992, 0.0891], ["In", 0.7473, 0.2494, 0.0906], ["Ga", 0.5066, 0.5012, 0.0918], ["In", 0.7463, 0.7497, 0.0876], ["As", 0.1222, 0.3778, 0.0459], ["As", 0.3764, 0.1158, 0.0444], ["As", 0.1186, 0.8829, 0.0496], ["As", 0.3988, 0.6257, 0.0448], ["As", 0.6246, 0.3854, 0.0445], ["As", 0.8788, 0.1122, 0.047], ["As", 0.6161, 0.8799, 0.0366], ["As", 0.8903, 0.6174, 0.043], ["Ga", 0.0053, 0.2378, 0.0089], ["In", 0.2401, 0.9929, 0.9947], ["Ga", 0.9989, 0.7655, 0.0067], ["In", 0.2849, 0.4754, 0.0025], ["Ga", 0.4946, 0.2557, 0.008], ["In", 0.7809, 0.9812, 0.9899], ["Ga", 0.476, 0.77, 0.9924], ["In", 0.7929, 0.4624, 0.995], ["O", 0.8041, 0.5896, 0.5708], ["O", 0.1182, 0.7464, 0.6839], ["O", 0.6316, 0.2225, 0.7451], ["Sc", 0.8983, 0.6115, 0.522], ["O", 0.9226, 0.4427, 0.4961], ["Sc", 0.4469, 0.4267, 0.5427], ["O", 0.472, 0.9742, 0.7656], ["Sc", 0.619, 0.4043, 0.7575], ["O", 0.8337, 0.4124, 0.8596], ["Ga", 0.8537, 0.44, 0.8047], ["Sc", 0.2738, 0.6835, 0.6629], ["O", 0.8654, 0.1129, 0.7404], ["O", 0.7391, 0.8766, 0.8614], ["Ga", 0.4708, 0.1421, 0.5304], ["O", 0.8621, 0.9279, 0.4806], ["Ga", 0.5362, 0.7745, 0.6481], ["O", 0.8698, 0.079, 0.8315], ["O", 0.6458, 0.1464, 0.645], ["O", 0.5196, 0.908, 0.6192], ["O", 0.7514, 0.6696, 0.4983], ["O", 0.7136, 0.8444, 0.5572], ["O", 0.5947, 0.1655, 0.9809], ["O", 0.1145, 0.5806, 0.4812], ["Sc", 0.2365, 0.1408, 0.6921], ["O", 0.0164, 0.4442, 0.6611], ["O", 0.7721, 0.4812, 0.7596], ["O", 0.5361, 0.2792, 0.5196], ["O", 0.9838, 0.9761, 0.9034], ["O", 0.8611, 0.0257, 0.5718], ["Sc", 0.4518, 0.4322, 0.8285], ["Sc", 0.0279, 0.7441, 0.819], ["O", 0.3344, 0.8496, 0.6691], ["O", 0.4981, 0.491, 0.8895], ["Sc", 0.1448, 0.4068, 0.7009], ["O", 0.2374, 0.7359, 0.6027], ["Sc", 0.4488, 0.671, 0.8804], ["Ga", 0.2469, 0.7115, 0.946], ["O", 0.0885, 0.8981, 0.5961], ["O", 0.2104, 0.2772, 0.9145], ["O", 0.8762, 0.7851, 0.7972], ["O", 0.6438, 0.7506, 0.7877], ["O", 0.8853, 0.2807, 0.7931], ["Sc", 0.9869, 0.2696, 0.6414], ["Sc", 0.4557, 0.139, 0.7503], ["O", 0.4111, 0.2481, 0.8052], ["Sc", 0.9753, 0.0096, 0.6206], ["O", 0.0857, 0.3613, 0.826], ["O", 0.713, 0.2929, 0.9098], ["O", 0.9861, 0.217, 0.8896], ["O", 0.4865, 0.7458, 0.5522], ["O", 0.3026, 0.7574, 0.8948], ["O", 0.3291, 0.8208, 0.9789], ["Sc", 0.964, 0.2912, 0.5286], ["Sc", 0.2372, 0.2819, 0.7978], ["O", 0.4967, 0.4141, 0.665], ["Sc", 0.3061, 0.588, 0.7782], ["Ga", 0.8521, 0.905, 0.5366], ["O", 0.6191, 0.4011, 0.8201], ["Sc", 0.6889, 0.7038, 0.7296], ["Ga", 0.1393, 0.3835, 0.8806], ["Sc", 0.6722, 0.4482, 0.8818], ["O", 0.601, 0.0873, 0.8281], ["O", 0.4754, 0.2492, 0.8952], ["O", 0.02, 0.1509, 0.4971], ["Sc", 0.8818, 0.3356, 0.9159], ["O", 0.0754, 0.2396, 0.7062], ["O", 0.2735, 0.1508, 0.7539], ["O", 0.535, 0.7571, 0.9388], ["O", 0.8954, 0.8427, 0.9714], ["Ga", 0.0703, 0.7405, 0.5857], ["O", 0.62, 0.5577, 0.7087], ["Sc", 0.5933, 0.9156, 0.8047], ["Ga", 0.9522, 0.7675, 0.6795], ["O", 0.6616, 0.6972, 0.6266], ["Sc", 0.1168, 0.1296, 0.9202], ["Sc", 0.6075, 0.8842, 0.9052], ["O", 0.2208, 0.4298, 0.7622], ["O", 0.0026, 0.4392, 0.7436], ["O", 0.5422, 0.533, 0.5013], ["Sc", 0.4512, 0.1347, 0.8509], ["Sc", 0.7349, 0.1353, 0.7907], ["O", 0.5055, 0.0026, 0.5024], ["Sc", 0.8668, 0.4922, 0.7033], ["O", 0.9528, 0.5615, 0.819], ["O", 0.0645, 0.9087, 0.8057], ["O", 0.0233, 0.459, 0.9057], ["Ga", 0.3563, 0.3897, 0.643], ["O", 0.5669, 0.0856, 0.5728], ["Sc", 0.7557, 0.1709, 0.6917], ["Sc", 0.7442, 0.1442, 0.5894], ["O", 0.4028, 0.6037, 0.8268], ["O", 0.4154, 0.1103, 0.6909], ["O", 0.4469, 0.6461, 0.6499], ["Sc", 0.6249, 0.5248, 0.6381], ["Sc", 0.3517, 0.9247, 0.8947], ["O", 0.2911, 0.397, 0.8541], ["Ga", 0.1326, 0.8836, 0.7117], ["Ga", 0.1653, 0.5076, 0.5317], ["Ga", 0.9927, 0.8315, 0.9235], ["O", 0.397, 0.3516, 0.9775], ["O", 0.282, 0.5587, 0.9454], ["O", 0.7374, 0.0184, 0.9252], ["O", 0.9006, 0.3226, 0.9789], ["Ga", 0.946, 0.2553, 0.7387], ["O", 0.5082, 0.8277, 0.859], ["O", 0.3578, 0.3369, 0.5896], ["O", 0.455, 0.4671, 0.7622], ["O", 0.5673, 0.805, 0.7039], ["O", 0.7303, 0.9726, 0.7745], ["O", 0.2448, 0.7816, 0.5194], ["O", 0.845, 0.3123, 0.6983], ["Ga", 0.842, 0.9934, 0.8791], ["O", 0.0532, 0.5833, 0.5631], ["O", 0.1476, 0.9996, 0.6716], ["O", 0.3155, 0.1681, 0.5284], ["O", 0.0862, 0.1601, 0.6093], ["O", 0.3542, 0.6816, 0.7296], ["O", 0.3187, 0.0191, 0.8444], ["O", 0.2462, 0.9079, 0.7485], ["O", 0.1501, 0.6362, 0.7946], ["Sc", 0.557, 0.9039, 0.5574], ["O", 0.3237, 0.0736, 0.611], ["Ga", 0.9806, 0.2048, 0.8326], ["O", 0.1424, 0.3499, 0.5297], ["Sc", 0.8102, 0.7522, 0.6045], ["O", 0.0959, 0.7522, 0.9579], ["Sc", 0.24, 0.2073, 0.5848], ["O", 0.568, 0.501, 0.5801], ["O", 0.9356, 0.775, 0.5495], ["Sc", 0.493, 0.0734, 0.6348], ["O", 0.245, 0.2901, 0.6618], ["O", 0.7386, 0.6188, 0.8632], ["Sc", 0.451, 0.5446, 0.704], ["O", 0.2345, 0.0039, 0.9301], ["O", 0.3579, 0.4062, 0.4833], ["O", 0.797, 0.4993, 0.9319], ["O", 0.7861, 0.2397, 0.5357], ["O", 0.8658, 0.1459, 0.6402], ["O", 0.9642, 0.6797, 0.627], ["O", 0.9762, 0.7307, 0.8803], ["Sc", 0.2397, 0.926, 0.6237], ["Sc", 0.2029, 0.0088, 0.7977], ["O", 0.3096, 0.5484, 0.5492], ["O", 0.1162, 0.1519, 0.8118], ["O", 0.879, 0.875, 0.6429], ["Ga", 0.0798, 0.4927, 0.7908], ["Ga", 0.3335, 0.7028, 0.5551], ["Sc", 0.614, 0.1615, 0.9229], ["Sc", 0.6256, 0.6283, 0.5427], ["Sc", 0.9278, 0.5082, 0.6099], ["Ga", 0.754, 0.7389, 0.8289], ["O", 0.2781, 0.5078, 0.6745], ["O", 0.9786, 0.8834, 0.7226], ["O", 0.8481, 0.6721, 0.706], ["O", 0.0932, 0.1357, 0.9797], ["Sc", 0.4026, 0.8521, 0.726], ["O", 0.4982, 0.0167, 0.9058], ["Sc", 0.3711, 0.3686, 0.915], ["O", 0.9457, 0.3478, 0.5879], ["Sc", 0.9034, 0.5693, 0.8843], ["Sc", 0.9056, 0.9463, 0.7738], ["O", 0.7887, 0.4874, 0.6471]]}, "definitions": "The barrier for holes is the channel's valence edge less the insulator's, and that for electrons is the insulator's conduction edge less the channel's. By our own rule, the glass's valence edge passes over one filled level for every 20 anions, which in oxides usually puts it 0.2 to 0.7 eV under the highest, and with nitrogen can put it further. Its conduction edge passes over up to as many empty levels that are spread over fewer than ten atoms.", "run_times": ["r²SCAN and HSE06 on the channel's crystal in our DFT code (8 atoms): 279 s on 16 vCPUs (AMD EPYC).", "melt, quench and vibrations of the glass with PET-MAD, 6 runs (110 atoms): 2,546 to 2,725 s each on 4 vCPUs (Intel Xeon).", "r²SCAN relaxation of the glass in our DFT code, 6 runs (110 atoms): 106 to 721 s each on 16 vCPUs (AMD EPYC, Intel Xeon).", "levels of the glass in our DFT code, once with HSE06 and twice with dielectric-dependent PBE0, 6 runs (110 atoms): 258 to 551 s each on 16 vCPUs (AMD EPYC, Intel Xeon).", "melt and quench of the insulator on the channel with PET-MAD, 10 runs (250 atoms): 1,109 to 1,660 s each on 16 vCPUs (AMD EPYC).", "r²SCAN relaxation of the stack in our DFT code, 10 runs (250 atoms): 222 to 806 s each on 16 vCPUs (AMD EPYC, Intel Xeon)."]}